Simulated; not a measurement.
{"formula": "C14H12ClNO2", "space_group": "P-1", "property": "relaxed structure and formation energy", "method": {"name": "r²SCAN+rVV10", "program": "dft", "known_error": "On molecular and organic crystals with hydrogen in our tests, none with a Hubbard U, it put 14 formation energies 0.1 eV per atom below their measured enthalpies, and made volumes 5% too small, on average. Its competing phases and elements may have used any of our builds. Put on one zero, their energies agreed within 0.13 meV per atom in nine of ten, but about one magnetic run in fifty ended in another state."}, "notes": ["The hull is built from a list of measured and predicted phases of these elements, in the same method. Most of those were relaxed by a learned potential and then loosely by DFT, which in a few left the potential's cell as it was.", "The formation energy leaves out zero-point energy, which matters with so much hydrogen, and in our tests those of compounds rich in N–H bonds lay 0.06 to 0.19 eV per atom below their measured enthalpies.", "The cohesive energy is relative to free atoms, and not to free molecules.", "An organic compound can lie far above the hull and still keep, since its bonds change only over high barriers.", "The groups are judged by their atoms' distances, and leave out bonds to metals.", "A label such as C1 counts that element's sites, in the structure's order.", "The formation energy is relative to graphite, H₂ molecules, O₂ molecules, N₂ molecules and Cl₂ molecules.", "Our list of phases has no other structure of this formula, so none was compared.", "In a crystal of molecules, the gap in r²SCAN+rVV10 was typically 35 to 45% narrower than by G₀W₀ in our tests."], "structure": {"cell": {"a": 5.476, "b": 7.39, "c": 14.369, "alpha": 81.04, "beta": 79.19, "gamma": 88.2}, "sites": [["C", "2i", 0.0034, 0.4555, 0.2488], ["C", "2i", 0.0551, 0.9632, 0.8474], ["C", "2i", 0.074, 0.0551, 0.7547], ["C", "2i", 0.0796, 0.5345, 0.1538], ["C", "2i", 0.1408, 0.6796, 0.5547], ["C", "2i", 0.1512, 0.4751, 0.316], ["C", "2i", 0.2536, 0.8584, 0.8751], ["C", "2i", 0.2921, 0.0417, 0.6891], ["C", "2i", 0.3026, 0.6313, 0.1242], ["C", "2i", 0.3743, 0.5727, 0.287], ["C", "2i", 0.396, 0.7186, 0.0243], ["C", "2i", 0.4494, 0.6481, 0.1922], ["C", "2i", 0.4716, 0.8447, 0.8081], ["C", "2i", 0.4902, 0.9362, 0.7148], ["H", "2i", 0.0364, 0.4845, 0.8974], ["H", "2i", 0.0795, 0.8625, 0.266], ["H", "2i", 0.0372, 0.7551, 1.0031], ["H", "2i", 0.1168, 0.0311, 0.1016], ["H", "2i", 0.1681, 0.6216, 0.7309], ["H", "2i", 0.1608, 0.7985, 0.5891], ["H", "2i", 0.1482, 0.7224, 0.4785], ["H", "2i", 0.2898, 0.5812, 0.5654], ["H", "2i", 0.3419, 0.0756, 0.3376], ["H", "2i", 0.3789, 0.2751, 0.8302], ["H", "2i", 0.3752, 0.2381, 0.1717], ["H", "2i", 0.4846, 0.5888, 0.3403], ["O", "2i", 0.0963, 0.4045, 0.4098], ["O", "2i", 0.3811, 0.2497, 0.0058], ["N", "2i", 0.2176, 0.7654, 0.9695], ["Cl", "2i", 0.3121, 0.161, 0.5734]], "relaxed_in": "r²SCAN+rVV10", "before_relaxation": {"source": "a measured one from the Crystallography Open Database", "space_group": "P-1", "cell": {"a": 5.439, "b": 7.775, "c": 14.926, "alpha": 78.76, "beta": 80.71, "gamma": 88.82}, "sites": [["C", "2i", 0.0131, 0.4575, 0.2431], ["C", "2i", 0.0596, 0.9639, 0.8472], ["C", "2i", 0.0824, 0.0513, 0.7565], ["C", "2i", 0.0837, 0.5361, 0.1513], ["C", "2i", 0.1246, 0.6737, 0.5635], ["C", "2i", 0.1581, 0.4816, 0.3083], ["C", "2i", 0.2481, 0.8551, 0.8771], ["C", "2i", 0.2936, 0.03, 0.6953], ["C", "2i", 0.3001, 0.6369, 0.1224], ["C", "2i", 0.3744, 0.5831, 0.28], ["C", "2i", 0.3905, 0.7218, 0.0246], ["C", "2i", 0.4449, 0.6584, 0.1886], ["C", "2i", 0.4587, 0.8329, 0.8145], ["C", "2i", 0.4818, 0.9206, 0.7235], ["H", "2i", 0.0157, 0.4788, 0.8918], ["H", "2i", 0.0441, 0.8758, 0.2632], ["H", "2i", 0.065, 0.759, 0.9976], ["H", "2i", 0.083, 0.0222, 0.1113], ["H", "2i", 0.1309, 0.6113, 0.7389], ["H", "2i", 0.1329, 0.7787, 0.5878], ["H", "2i", 0.1418, 0.7033, 0.4973], ["H", "2i", 0.2567, 0.597, 0.5808], ["H", "2i", 0.377, 0.094, 0.3186], ["H", "2i", 0.4089, 0.2753, 0.8294], ["H", "2i", 0.4154, 0.2411, 0.1663], ["H", "2i", 0.472, 0.6, 0.3234], ["O", "2i", 0.1079, 0.4115, 0.4001], ["O", "2i", 0.3883, 0.2477, 0.004], ["N", "2i", 0.211, 0.7652, 0.9703], ["Cl", "2i", 0.3227, 0.1431, 0.5811]]}}, "values": {"formation_energy_eV_per_atom": -0.163, "energy_above_hull_meV_per_atom": 234, "cohesive_energy_eV_per_atom": 5.09, "band_gap_eV": 3.33, "gap_is_direct": false, "least_direct_gap_eV": 3.35, "density_g_per_cm3": 1.54, "volume_Å3_per_atom": 9.4, "magnetic_order": "none", "covalent_groups_of_non_metals_per_formula_unit": {"C14H12ClNO2": 1}, "dimensions_of_bonding": 0, "is_polar": false, "nearest_neighbours_Å": {"H–N": 1.01, "C–H": 1.08, "C–O": 1.23, "C–C": 1.38, "C–Cl": 1.74}, "neighbours": {"C1, C2, C3, C4, C10, C12, C13 and C14": "1 H at 1.08 to 1.09 Å and 2 C at 1.38 to 1.40 Å (C–C–C 119 to 121°)", "C5": "3 H (1 at 1.08 and 2 at 1.09 Å) and 1 O at 1.43 Å", "C6": "1 O at 1.35 Å and 2 C at 1.40 Å", "C7": "2 C at 1.40 Å and 1 N at 1.40 Å", "C8": "2 C at 1.39 Å (121° apart) and 1 Cl at 1.74 Å", "C9": "3 C (2 at 1.40 and 1 at 1.48 Å)", "C11": "1 O at 1.23 Å, 1 N at 1.37 Å and 1 C at 1.48 Å", "H1, H2, H4, H5, H6, H7, H8, H9, H10, H11 and H12": "1 C at 1.08 to 1.09 Å", "H3": "1 N at 1.01 Å, facing 1 O at 2.32 Å (N–H···O 149°)", "O1": "2 C at 1.35 and 1.43 Å (118° apart)", "O2": "1 C at 1.23 Å", "N": "1 H at 1.01 Å and 2 C at 1.37 and 1.40 Å (C–N–C 127°)", "Cl": "1 C at 1.74 Å"}, "lowest_mixture_of_other_formulas": [{"formula": "C", "share_of_atoms": 0.433}, {"formula": "H2O", "space_group": "R-3", "share_of_atoms": 0.2, "formation_energy_eV_per_atom": -1.067, "structure_is_from": "the Materials Project"}, {"formula": "NH4Cl", "space_group": "P-43m", "share_of_atoms": 0.2, "formation_energy_eV_per_atom": -0.706, "structure_is_from": "the Materials Project"}, {"formula": "CH4", "space_group": "I-43m", "share_of_atoms": 0.167, "formation_energy_eV_per_atom": -0.258, "structure_is_from": "the Materials Project"}], "energy_above_that_mixture_meV_per_atom": 234}, "measured": ["Measured at an unlisted temperature: a = 5.439 Å, b = 7.775 Å, c = 14.926 Å, α = 78.76°, β = 80.71° and γ = 88.82° (Kant et al., Acta Crystallographica E, 2012; COD 2236463). The relaxed volume is 7.7% smaller. In the measured cell, the relaxed fractional coordinates put every atom but H within 0.18 Å of its measured place, and every H within 0.33 Å. A measured place of H is often rough, above all where it was found with X-rays, which hardly see H and put it too near the atom that it is bonded to."], "notes_on_the_results": {"notes": ["DFT reaches this structure both by itself and after a learned potential has taken the relaxation's first steps. No distortion of lower symmetry was looked for, except any that an order of spins or orbitals brings, so the crystal may be unstable against one.", "Its volume ends 8% smaller than in the measured structure from which it began. The calculation leaves out thermal and zero-point expansion.", "The strongest bonds, judged by their lengths, form separate C₁₄H₁₂O₂NCl groups, and the shortest contact between those is H–H at 2.22 Å. Between atoms other than H it is O–Cl at 3.12 Å.", "No moments survive from a start with parallel spins.", "The band gap is indirect, from Γ to the zone-boundary point k = (0.5, 0.5, 0). The least direct gap lies at the zone-boundary point k = (0.5, 0.5, 0). Here k is in the reciprocal axes of the conventional cell."]}, "run_times": {"relaxation_and_ground_state": ["The learned potential PET-MAD, first guess at the structure, which DFT may not use (60 atoms): 33 s on 4 vCPUs (AMD EPYC).", "r²SCAN+rVV10 single point, 2 runs (60 atoms, spin-polarised): 14 s (20 k-points) and 20 s (18 k-points) on 16 vCPUs (AMD EPYC).", "r²SCAN+rVV10 relaxation, 5 runs (60 atoms): from 9 s (12 k-points, 2 steps) to 30 s (20 k-points, 13 steps) on 16 vCPUs (AMD EPYC), summing to 1.7 min.", "r²SCAN+rVV10 single point with band energies, 2 runs (60 atoms, 24 k-points): 25 s (bands at 110 k-points) and 26 s (bands at 45 k-points) on 16 vCPUs (AMD EPYC).", "Together these used 53 vCPU-minutes."]}}